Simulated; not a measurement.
{"formula": "SrCa3(CO3)4", "space_group": "R32", "property": "large polarons", "method": {"name": "r²SCAN, by Fröhlich's model and Feynman's solution of it, from the band masses, the Born charges and the vibrations at Γ", "program": "dft", "known_error": "In our tests on six simple semiconductors and halides, the electrons' coupling lay within 20% of the value that follows from measurements in five (listed by Devreese, arXiv:cond-mat/0004497) and was half of it in CuCl (whose measured phonon we took from memory), and holes, edges of d or f bands and compounds of Pb, Bi or Po weren't tested."}, "notes": ["Masses are in electron masses, at the polar phonons' energy from each band edge, and α is the Fröhlich coupling. The model leaves out short-range forces, which can trap a carrier whatever its α.", "Here k is in the reciprocal vectors of the cell that is given.", "The remaining notes are on the crystal's structure and ground state.", "The gap in r²SCAN is typically 20 to 30% too narrow, by our tests."], "caution": "Some of these results are doubtful; see the notes after them.", "structure": {"cell": {"a": 10.159, "c": 8.736}, "sites": [["Sr", "3a", 0, 0, 0], ["Ca", "9d", 0.5324, 0, 0], ["C", "3b", 0, 0, 0.5], ["C", "9e", 0.466, 0, 0.5], ["O", "9e", 0.5929, 0, 0.5], ["O", "9e", 0.8735, 0, 0.5], ["O", "18f", 0.0072, 0.2064, 0.8262]], "relaxed_in": "r²SCAN", "starting_structure": "a calculated one from the Alexandria database"}, "values": {"electron_frohlich_coupling": null, "electron_polaron_binding_meV": null, "electron_polaron_mass_m_e": null, "hole_frohlich_coupling": null, "hole_polaron_binding_meV": null, "hole_polaron_mass_m_e": null, "mean_longitudinal_polar_phonon_meV": null}, "ground_state": {"method": "r²SCAN", "program": "dft", "energy_above_hull_meV_per_atom": 19, "magnetic_order": "none"}, "notes_on_the_results": {"notes": ["A vibration at Γ is imaginary, at 46i cm⁻¹, so the crystal would distort. That vibration's kinetic energy is 61% O, 23% Sr and 15% Ca.", "ε∞ is 2.58. What follows is for the undistorted crystal, and leaves out any vibration that stays imaginary with the long wave's own field. By the others, 1/ε∞ − 1/ε₀, as a mean over directions, is 0.248. The longitudinal polar modes that screen most lie between 22 and 193 meV. One mean stands for them only roughly. Of all this, only ε∞ counts as a value.", "Electrons, at a point near k = (0, 0, 0.54): the conductivity mass is 1.5, and α uses ⟨√m⟩² = 1.6. Summed over the polar modes, α is 5.42, and with a mean phonon of 52 meV the length √(ħ/2mω) is 6.9 Å. The polaron is bound by 305 meV, and its mass is 7.6. With the band's anisotropy, the coupling is taken to add to the polaron's mass as α = 5.50 would in a round band. The polaron's mass is unsure, since at so strong a coupling it rises steeply with any error in α, and the carrier may trap itself. None of these numbers for the electrons counts as a value, since the crystal would distort.", "Holes, at Γ: the conductivity mass is 3.7, and α uses ⟨√m⟩² = 3.8. Summed over the polar modes, α is 8.39, and with a mean phonon of 52 meV the length √(ħ/2mω) is 4.4 Å. The polaron is bound by 540 meV, and its mass is 160. The polaron's binding and mass are unsure, since so strongly coupled a carrier may well trap itself and hop, which a large polaron's model doesn't describe. None of these numbers for the holes counts as a value, since the crystal would distort."]}, "run_times": {"this_property": ["r²SCAN DFPT Γ-point phonons, permittivity and Born charges with their ground state (20 atoms, 54 k-points, further k-points of its own for the field's response): 41 s on 16 vCPUs (AMD EPYC).", "r²SCAN single point with band energies, 2 runs (20 atoms, 54 k-points): 12 s (bands at 56 k-points) and 13 s (bands at 71 k-points) on 16 vCPUs (AMD EPYC).", "r²SCAN single point with band energies (20 atoms, 54 k-points, bands at 1 k-point): 12 s on 4 vCPUs (AMD EPYC).", "Together these used 18 vCPU-minutes."]}}